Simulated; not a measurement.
{"material": "amorphous Ni₇₈Hf₂₂", "nominal_atomic_percent": {"Hf": 22.0, "Ni": 78.0}, "how_its_cells_were_made": "The learned potential PET-MAD-S 1.6 cooled 6 melts of about 100 atoms (starting temperature 1800 to 2000 K) at 15 to 44 K/ps, with its pressure corrected to DFT's, to 45% of their starting temperature, and then to 300 K in a few ps. VASP, in r²SCAN at one k-point, with collinear spin from a ferromagnetic start, then relaxed each glass's atoms and volume at 0 K. So fast a quench leaves more disorder than a real glass has, and the composition may really crystallise or unmix.", "cell": "Number 5 of 5. One cell's values scatter about the glass's.", "atoms_in_the_cell": {"Hf": 22, "Ni": 78}, "structure": {"method": "A learned potential's quench, relaxed in r²SCAN by VASP.", "cubic_cell_side_angstrom": 10.808, "positions_angstrom": {"Hf": [[1.79, 10.66, 5.4], [2.56, 5.49, 2.11], [10.46, 1.57, 7.65], [8.53, 0.78, 0.04], [3.66, 4.73, 9.91], [5.53, 5.53, 3.37], [3.03, 4.05, 6.24], [4.27, 1.94, 8.46], [9.7, 5.52, 5.16], [0.87, 6.48, 8.98], [10.73, 3.29, 3.06], [1.19, 7.58, 4.26], [7.95, 2.56, 4.32], [3.77, 9.16, 0.67], [9.23, 4.32, 0.12], [10.68, 9.75, 1.43], [3.89, 1.22, 2.9], [7.96, 6.72, 1.36], [9.86, 9.21, 8.72], [5.31, 8.38, 7.24], [7.49, 9.61, 4.42], [7.5, 5.04, 7.83]], "Ni": [[5.97, 0.09, 7.02], [4.39, 10.05, 5.12], [2.06, 0.44, 0.99], [8.15, 0.77, 5.93], [10.34, 1.47, 4.98], [6.58, 5.81, 10.1], [9.49, 8.11, 5.35], [6.26, 8.2, 10.79], [6.63, 2.48, 7.24], [8.39, 4.77, 2.97], [10.71, 5.76, 2.39], [5.03, 4.44, 7.83], [3.32, 6.28, 7.59], [7.33, 7.57, 8.64], [8.4, 2.8, 8.94], [7.26, 4.91, 5.2], [6.06, 7.96, 2.33], [1.52, 7.85, 1.74], [7.2, 9.79, 9.34], [7.96, 9.53, 1.88], [0.77, 8.22, 6.81], [3.34, 6.2, 4.84], [6.67, 4.41, 1.2], [4.74, 7.13, 9.41], [3.97, 1.54, 5.81], [9.31, 0.72, 2.85], [8.7, 8.58, 10.72], [1.23, 10.26, 7.92], [8.26, 0.57, 8.15], [9.49, 6.97, 7.38], [3.63, 3.72, 3.7], [6.93, 0.73, 2.62], [8.83, 3.23, 6.5], [0.98, 0.85, 3.04], [10.53, 9.86, 4.05], [5.16, 9.91, 2.96], [0.41, 3.52, 6.1], [7.69, 7.0, 3.91], [9.04, 6.4, 9.62], [5.95, 1.05, 4.76], [2.15, 2.35, 10.22], [6.04, 10.5, 0.64], [10.72, 2.82, 9.75], [2.7, 0.06, 9.56], [8.32, 2.68, 1.83], [10.71, 1.79, 1.05], [5.32, 5.9, 6.08], [1.25, 8.96, 10.23], [2.09, 1.76, 7.3], [3.55, 10.47, 7.32], [6.14, 3.5, 9.75], [5.89, 2.94, 3.01], [2.12, 2.79, 1.8], [10.06, 10.2, 6.36], [4.88, 10.04, 9.31], [6.4, 1.17, 9.41], [2.92, 8.5, 8.58], [5.44, 3.43, 5.38], [1.08, 5.84, 6.56], [2.46, 9.74, 3.06], [10.07, 4.59, 8.08], [4.38, 3.62, 1.23], [6.27, 2.08, 0.81], [1.89, 2.34, 4.65], [7.87, 9.28, 7.01], [1.11, 4.61, 0.14], [3.06, 8.26, 5.98], [5.37, 7.87, 4.67], [4.88, 6.3, 0.97], [9.72, 7.84, 2.94], [10.57, 7.08, 0.43], [0.34, 0.41, 9.97], [2.66, 6.96, 10.67], [7.37, 7.13, 6.18], [3.71, 7.71, 2.94], [1.62, 3.95, 8.44], [1.38, 4.91, 4.31], [4.22, 1.22, 0.18]]}}, "density": {"method": "The volume that VASP's r²SCAN gave after the learned potential's quench.", "known_error": "Against 31 measured amorphous metals it was 3% high on average, and its root-mean-square error in a change was 9%.", "g_per_cm3": 11.2}}